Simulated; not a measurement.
{"property": "migration barrier of a dopant or an impurity", "host": "In2O3", "host_structure": "bixbyite", "guest": "Cu", "defect": "interstitial Cu", "charge": 2, "unpaired_electrons": 1, "choice_of_charge": "A rough first look in r²SCAN tried the charges +2, +1 and 0, and set aside 0, for which it had no lowest form that held its carriers. This one was taken as the lowest of the rest over part of the gap. It needn't be the stable one at a given Fermi level.", "definition": "The highest point of the lowest path that was found on which the guest can travel without end in at least one direction, counted from the defect's lowest form (a form is a relaxed local minimum), at a fixed charge and spin. As for diffusion in equilibrium, the path needn't pass through that form, though a guest that starts there has to get out of it first. The guest may take a host atom's site while that atom stays beside it (within 3.3 Å for the lowest form, unless the path has a lower one, and about 4.7 Å on the way, or 0.3 Å more in the larger cell). It leaves out the energy to form the defect, and any trapping at others.", "method": "Plane-wave PAW DFT in our DFT code, on the host's r²SCAN lattice, with the supercell fixed and all atoms free. Forms were relaxed from many starts and joined by climbing-image elastic bands, in r²SCAN at 420 eV, in 80 sites with one mean-value k-point. The search then went on from its low forms and hops in 320 sites with one mean-value k-point. In all it took 126 relaxations and 68 bands in r²SCAN. r²SCAN's barrier is from single points on the deciding structures, at 520 eV with 2×2×2 k-points. HSE06's adds to each of those the change from r²SCAN to HSE06 in the 80-site cell, where both relaxed the forms and the bands. HSE06 had no search of its own. The number of unpaired electrons was held, and a path on which it changes could be lower. A charged cell has a uniform background, and no correction, which would nearly cancel in a barrier. There is no zero-point, thermal, spin–orbit or added dispersion term.", "known_errors": "Against measured barriers of interstitials, r²SCAN missed 13 in covalent semiconductors, mostly silicon, by 0.11 eV on average (at worst 0.75 too low); 5 of H, Li and He in TiO₂, SnO₂ and In₂O₃ by 0.42 eV on average (at worst 1.15 too low); and 10 loosely measured ones, most in nitrides, by 0.43 eV on average (at worst 1.15 too low). HSE06 did about as well. None was of a halogen or in HfO₂, ZrO₂ or Al₂O₃, and a measured barrier can include trapping or be along a harder direction. The search can miss a lower form or path. A second one, with other random starts and twice the effort, moved 3 of 97 barriers by over 0.1 eV. VASP, on the same structures, came within 0.02 eV of 18 r²SCAN barriers of closed-shell defects in hosts with a gap, on average, and 0.11 at worst.", "migration_barrier_eV": {"r2SCAN": 0.34, "HSE06": 0.3}, "r2SCAN_barrier_is_for_travel": "in all three dimensions", "directions": {"about": "These are r²SCAN's as relaxed, and those by extent count from form A. Directions and planes are in the conventional cell, and stand for their equivalents, which together may span more dimensions than one path does. All but the lowest had a lighter search, and so are upper bounds.", "r2SCAN_barriers_by_extent_of_travel_eV": {"in all three dimensions": 0.34}}, "path": {"about": "Structures and energies here are r²SCAN's as relaxed, before the final single points, and energies count from form A. A letter stands for all of a form's copies by symmetry, and a hop may be taken either way. Up to five of the lowest forms are listed, with those on the path. Other atoms than those named may lie well off their sites.", "forms": {"A": {"r2SCAN_energy_eV": 0.0, "is": "Cu between the sites. Nearest to the guest are 6 O at 2.02 to 2.49 Å."}, "B": {"r2SCAN_energy_eV": 0.18, "is": "Cu between the sites. Nearest to the guest are 4 O at 2.03 to 2.07 Å and 2 O at 2.32 to 2.33 Å."}, "C": {"r2SCAN_energy_eV": 0.2, "is": "Cu between the sites. Nearest to the guest are 3 O at 1.82 to 1.93 Å."}, "D": {"r2SCAN_energy_eV": 0.21, "is": "Cu between the sites. Nearest to the guest are 3 O at 1.83 to 1.93 Å and 1 O at 2.25 Å."}, "E": {"r2SCAN_energy_eV": 0.68, "is": "Cu 0.8 Å from a site of In, with a displaced In atom 2.7 Å from it. Nearest to the guest are 4 O at 1.92 to 2.09 Å."}}, "hops": [{"hop": 1, "between": ["A", "C"], "largest_moves": "Cu by 1.5 Å", "r2SCAN_energies_along_it_eV": [0.0, 0.09, 0.28, 0.24, 0.2]}, {"hop": 2, "between": ["D", "C"], "largest_moves": "Cu by 0.9 Å and O by 0.7 Å", "r2SCAN_energies_along_it_eV": [0.21, 0.28, 0.34, 0.27, 0.2], "is_the_highest": true}, {"hop": 3, "between": ["D", "C"], "largest_moves": "Cu by 0.7 Å and O by 0.6 Å", "r2SCAN_energies_along_it_eV": [0.21, 0.25, 0.3, 0.27, 0.2]}], "a_sequence_of_hops_that_repeats": [1, 2, 3, 1], "at_the_highest_saddle": "Nearest to the guest are 2 O at 1.88 to 1.89 Å and 3 O at 2.12 to 2.22 Å."}, "r2SCAN_as_relaxed_by_sites_in_the_supercell_eV": {"80": 0.22, "320": 0.34, "80, for the larger cell's form and saddle": 0.15}, "structures": {"about": "The cells are the host's r²SCAN ones. The atoms are those within 4.5 Å of the guest, in Å from it, as r²SCAN relaxed them. The saddle needn't lie beside the lowest form.", "space_group": "Ia-3 (206)", "conventional_cell_ang": [[10.157, 0.0, 0.0], [0.0, 10.157, 0.0], [0.0, 0.0, 10.157]], "supercell_ang": [[-10.157, 10.157, 10.157], [10.157, -10.157, 10.157], [10.157, 10.157, -10.157]], "lowest_form": ["Cu 0.00 0.00 0.00", "O 0.14 0.13 2.01", "O -2.03 0.15 -0.05", "O -0.16 0.12 -2.04", "O 0.24 -2.18 -0.02", "O 2.35 -0.21 -0.04", "O 0.18 2.46 0.34", "In -1.41 -1.47 1.56", "In -1.26 1.87 -1.31", "In 1.52 -1.36 -1.66", "In 1.80 1.47 1.38", "O -2.56 -2.68 0.33", "O -2.64 -0.22 2.71", "In -1.15 -3.41 -1.24", "O 2.57 0.19 -2.81", "O 0.25 2.93 -2.44", "O -0.18 -2.60 2.80", "In -3.36 1.36 1.31", "O 0.21 -2.63 -2.81", "O 2.96 2.56 -0.11", "In 1.38 -1.21 3.47", "O -2.62 2.94 -0.05", "O 2.91 0.18 2.73", "In -3.72 -1.21 -0.90", "In -1.16 -1.20 -3.73", "O -2.56 -2.16 -2.40", "In 1.06 1.37 -3.74", "In 1.04 -3.77 1.32", "In -1.21 1.02 3.86", "In 3.90 1.01 -1.25", "In 1.38 3.91 -0.89", "In 3.89 -1.19 1.30", "O -2.13 2.53 2.71", "In -1.17 3.91 1.31", "O 2.55 -2.61 2.26"], "highest_saddle": ["Cu 0.00 0.00 0.00", "O -0.98 -0.85 1.36", "O 1.12 0.98 1.16", "O -1.02 1.54 -1.05", "O 1.36 -1.27 -1.03", "O -1.31 -1.14 -1.37", "In 0.23 0.20 -2.50", "In -2.61 0.11 -0.12", "In -0.16 -2.61 -0.11", "O 1.73 1.48 -1.52", "In 2.83 0.15 -0.15", "In 0.50 2.79 -0.15", "In 0.14 0.11 2.95", "O -3.38 1.46 1.34", "O 1.38 -3.57 0.89", "O -1.05 3.79 0.88", "In -2.41 -2.11 2.50", "O 3.67 -1.20 1.32", "O -3.74 -1.34 0.91", "O -1.41 -3.62 1.34", "O -1.43 1.47 3.59", "O -0.99 1.14 -3.86", "O 1.73 -1.21 3.59", "O 1.32 -0.88 -3.86", "O -3.85 1.13 -1.46", "In -2.41 2.35 -2.66", "In 2.74 -2.10 -2.66", "In 2.73 2.35 2.48", "O -0.99 -4.01 -1.46", "O 1.73 3.81 1.33", "O 4.00 1.58 0.90", "O -1.06 -1.33 4.06", "O 4.15 -0.87 -1.46", "O 1.37 1.57 3.98", "In -2.38 -2.76 -2.63"]}, "warnings_in_any_run_including_those_set_aside": {"cutoff_below_recommended": "The cutoff of 420 eV is below the recommended 500 eV.", "lost_moment": "An atom or the cell lost its initial magnetic moment.", "changed_spin": "The magnetic moment of an atom or the cell changed by 0.2 Bohr magnetons between two SCF runs.", "changed_orbitals": "An atom's p, d or f electrons moved to other orbitals or atoms between two SCF runs.", "neb_electronic_states": "The barrier may be based on energies from two different electronic states.", "neb_end_point": "The last end point is at least 0.030 eV higher than another geometry on the same side of the energy maximum, so the barrier from this end point is underestimated."}, "run_times": ["a first look at one charge, with several r²SCAN relaxations side by side, in our DFT code (81 atoms): 295 s on 16 vCPUs (AMD EPYC).", "a stretch of the search, which is many r²SCAN relaxations and elastic bands, in our DFT code, 2 runs (81 atoms): 6,353 to 6,399 s each on 16 vCPUs (AMD EPYC).", "r²SCAN single point, in our DFT code, 2 runs (81 atoms): 19 to 22 s each on 16 vCPUs (AMD EPYC).", "a stretch of the search, which is many r²SCAN relaxations and elastic bands, in our DFT code, 2 runs (321 atoms): 3,277 to 6,205 s each on 32 vCPUs (AMD EPYC).", "r²SCAN single point, at the higher cutoff and on the finer mesh, in our DFT code, 7 runs (321 atoms): 741 to 886 s each on 32 vCPUs (AMD EPYC).", "relaxations in r²SCAN and then in HSE06, in our DFT code, 3 runs (81 atoms): 176 to 234 s each on 16 vCPUs (AMD EPYC).", "elastic bands in r²SCAN and then in HSE06, with their ends' relaxations, in our DFT code, 4 runs (81 atoms): 1,020 to 1,194 s each on 16 vCPUs (AMD EPYC).", "HSE06 single point, in our DFT code (81 atoms): 158 s on 16 vCPUs (AMD EPYC)."]}